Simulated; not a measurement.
{"reaction": "IrCl(PF3)2 → Ir(PF3)2 + Cl", "what": "Loss of Cl from chlorobis(trifluorophosphine)iridium as a radical, in the gas", "ligands": {"PF3": "trifluorophosphine"}, "about": "Each species is calculated as one uncharged molecule in vacuum, in its lowest form found, whatever its form in a real solid, liquid or vapour. Molecules are chosen to fill series, and some have never been made.", "method": {"program": "The DFT code, in Gaussian basis sets, with all electrons and scalar relativity (X2C).", "structures": "Shapes, conformers and spins were searched with the learned potential OrbMol-v2. The lowest few of each spin were then relaxed in PBE0-D3(BJ), which also gave the harmonic vibrations. That used x2c-TZVPPall on C and H, and the energies' basis on other atoms.", "energies": "Single points on those structures, each with a search for lower electronic states, in x2c-TZVPPall (quadruple zeta from K on) with added diffuse functions, and with no counterpoise correction. Open shells are unrestricted, and so is a singlet where that lowers it. Each species has the spin that is lowest in ωB97M-V, which is the main method. ωB97M(2) is a double hybrid. Its second-order term can fail badly for a partly filled d shell, above all in the first row.", "CCSD(T)": "On restricted Hartree–Fock orbitals, in x2c-TZVPPall, plus MP2's change on going to x2c-QZVPPall with added diffuse functions. Hf to Hg instead have cc-pwCVTZ-PP and cc-pwCVQZ-PP, with core potentials. The valence is correlated, with any shells just under it, and the rest is frozen. It isn't extrapolated to a complete basis.", "thermal_terms": "An ideal gas at 1 bar, of rigid rotors with PBE0-D3(BJ)'s unscaled harmonic vibrations. The entropy of modes under about 100 cm⁻¹ is damped by Grimme's formula. Only one conformer counts, so entropies and free energies of floppy molecules are rough. All the methods share these terms, and the spin–orbit shift.", "charges_and_bond_orders": "Intrinsic charges and spin populations come from the DFT code's own form of intrinsic atomic orbitals, and bond orders are Wiberg–Mayer indices in similar orbitals.", "spin_orbit_coupling": "Its shift is that of self-consistent two-component PBE0, in a triple-zeta basis with spin–orbit core potentials on heavy atoms. A light degenerate radical has its first-order lowering instead, and a free F, Cl or Br atom has its hydride's shift plus that lowering (an atom's from the DFT code's built-in PBE atom)."}, "check_against_measurements": "This reaction counts as unchecked, as the check had too few cases like it. On 30 measured transition metals' bond enthalpies (nearly all to F, Cl or methyl, and none of them to Zr or Hf), ωB97M-V is off by a mean of 18 kJ/mol (4.8%), and passes the marks that were set beforehand.", "check_of_the_search": "Of 139 random reactions that were searched again, with 2.5 times the effort and other random starts, 0 of 263 species and 2 of 32 saddles came out over 4 kJ/mol lower. The largest fall in a barrier was 41 kJ/mol (13%). The reaction enthalpies moved by a mean of 0.1 kJ/mol (0.04%). That leaves out 1 whose repeat hadn't ended.", "products_less_reactants": {"enthalpy_at_298_K_kJ_per_mol": {"ωB97M-V": 428.7, "PBE0-D3(BJ)": 430.3, "r²SCAN-D4": 442.7, "ωB97M(2)": 441.8, "CCSD(T)": 430.8}, "agreement": "The 5 values agree on its sign. They span 14 kJ/mol, or 3% of ωB97M-V's.", "its_parts_kJ_per_mol": {"ωB97M-V electronic energy": 438.4, "spin–orbit shift": -5.8, "PBE0-D3(BJ) zero-point energy": -6.3, "heating to 298 K": 2.5}, "PBE0-D3(BJ)_entropy_at_298_K_J_per_mol_K": 147, "ωB97M-V_Gibbs_energy_at_1_bar_kJ_per_mol": {"298 K": 385, "500 K": 354, "700 K": 322}, "D3(BJ)_dispersion's_part_of_PBE0's_value_kJ_per_mol": 7.0}, "the_broken_bond_in_PBE0-D3(BJ)": {"ligand": "Cl", "distances_Å": {"Ir–Cl": 2.208}, "bond_order": 0.59, "relaxed_force_constant_N_per_m": 278, "ligand's_intrinsic_charge_e": -0.47, "ligand's_Bader_charge_e": -0.49, "electronic_energy_to_part_the_unrelaxed_fragments_kJ_per_mol": 501, "their_relaxation_afterwards_kJ_per_mol": {"the rest": -61, "the ligand": 0}}, "ceilings_on_the_rate": {"method": "A rough ceiling, as no path was searched: the equilibrium constant, times the rate at which the two products would rejoin if every collision of hard spheres 5 Å across did so, and at most kT/h. A barrier to rejoining, a change of spin or the need to line up makes the real rate lower, perhaps by powers of ten. It's the forward rate alone, in the high-pressure limit, so a small molecule at a reactor's pressure can be far slower, and a surface far faster. The rates aren't checked against measurements, and an error of 10 kJ/mol changes one 8-fold at 300 °C. The methods share their entropies, whose error can be tenfold too, and isn't in the spread.", "200 °C": {"log10_of_the_rate_per_s": {"ωB97M-V": -29.7, "PBE0-D3(BJ)": -29.8, "r²SCAN-D4": -31.2, "ωB97M(2)": -31.1, "CCSD(T)": -29.9}, "spread_across_methods_in_powers_of_ten": 1.5, "in_ωB97M-V": {"set_by": "the products' parting", "ΔH_kJ_per_mol": 429, "log10_of_the_prefactor_of_exp(−ΔH/RT)_per_s": 17.7}}, "300 °C": {"log10_of_the_rate_per_s": {"ωB97M-V": -21.4, "PBE0-D3(BJ)": -21.5, "r²SCAN-D4": -22.7, "ωB97M(2)": -22.6, "CCSD(T)": -21.6}, "spread_across_methods_in_powers_of_ten": 1.3, "in_ωB97M-V": {"set_by": "the products' parting", "ΔH_kJ_per_mol": 429, "log10_of_the_prefactor_of_exp(−ΔH/RT)_per_s": 17.7}}, "400 °C": {"log10_of_the_rate_per_s": {"ωB97M-V": -15.6, "PBE0-D3(BJ)": -15.7, "r²SCAN-D4": -16.7, "ωB97M(2)": -16.6, "CCSD(T)": -15.7}, "spread_across_methods_in_powers_of_ten": 1.1, "in_ωB97M-V": {"set_by": "the products' parting", "ΔH_kJ_per_mol": 429, "log10_of_the_prefactor_of_exp(−ΔH/RT)_per_s": 17.7}}}, "species": [{"species": "IrCl(PF3)2", "name": "chlorobis(trifluorophosphine)iridium", "formula": "ClF6IrP2", "spin": "singlet", "spins_tried": ["singlet", "triplet"], "starts_relaxed": {"by the learned potential": 22, "by DFT, until clearly higher": 6}, "in_PBE0-D3(BJ)": {"bonds_to_the_centre": [{"ligand": "Cl", "count": 1, "distances_Å": {"Ir–Cl": 2.208}, "bond_order": 0.59, "relaxed_force_constant_N_per_m": 278, "ligand's_intrinsic_charge_e": -0.47}, {"ligand": "PF3", "count": 2, "distances_Å": {"Ir–P": 2.099}, "bond_order": 1.07, "relaxed_force_constant_N_per_m": 329, "ligand's_intrinsic_charge_e": 0.26}], "angles_degrees": {"Cl–Ir–P": [137], "P–Ir–P": [86]}, "centre's_charge_e": {"intrinsic": -0.05, "Bader": 0.03}, "dipole_moment_D": 1.63, "highest_filled_level_eV": -7.64, "orbital_gap_eV": 4.42, "zero_point_energy_kJ_per_mol": 62.5, "entropy_at_298_K_J_per_mol_K": 461, "strongest_harmonic_infrared_bands_[cm⁻¹,km/mol]": [[552, 151], [892, 364], [917, 279], [926, 260], [967, 515]], "atoms_Å": "Ir 0.000 0.000 0.000; Cl 1.589 0.284 1.507; F -0.534 -0.044 -3.151; P -0.502 0.821 -1.865; F 0.483 1.919 -2.338; F -1.835 1.584 -2.083; F -3.122 -0.607 -0.315; P -1.698 -1.214 -0.222; F -1.820 -2.233 -1.384; F -1.924 -2.178 0.970"}}, {"species": "Ir(PF3)2", "name": "bis(trifluorophosphine)iridium", "formula": "F6IrP2", "spin": "doublet", "⟨S²⟩_in_ωB97M-V": 0.756, "starts_relaxed": {"by the learned potential": 16, "by DFT, until clearly higher": 3}, "in_PBE0-D3(BJ)": {"bonds_to_the_centre": [{"ligand": "PF3", "count": 2, "distances_Å": {"Ir–P": 2.111}, "bond_order": 1.11, "relaxed_force_constant_N_per_m": 325, "ligand's_intrinsic_charge_e": 0.15}], "angles_degrees": {"P–Ir–P": [102]}, "centre's_charge_e": {"intrinsic": -0.3, "Bader": -0.29}, "centre's_intrinsic_spin_population": 0.55, "dipole_moment_D": 2.43, "highest_filled_level_eV": -6.46, "orbital_gap_eV": 3.01, "zero_point_energy_kJ_per_mol": 56.2, "entropy_at_298_K_J_per_mol_K": 444, "strongest_harmonic_infrared_bands_[cm⁻¹,km/mol]": [[524, 189], [866, 553], [877, 360], [893, 205], [943, 377]], "atoms_Å": "Ir 0.000 0.000 0.000; F -1.391 2.184 1.913; P -0.157 1.254 1.691; F 0.958 2.282 2.063; F -0.213 0.513 3.061; F 1.023 -2.284 1.913; P -0.075 -1.923 0.869; F -1.311 -2.255 1.756; F -0.037 -3.255 0.048"}}, {"species": "Cl", "name": "chlorine atom", "formula": "Cl", "smiles": "[Cl]", "spin": "doublet", "⟨S²⟩_in_ωB97M-V": 0.752}], "run_times": ["search over shapes, conformers and spins, with the learned potential OrbMol-v2, 2 runs (9 to 10 atoms): 19 to 40 s each on 4 vCPUs (AMD EPYC).", "PBE0-D3(BJ) relaxations and vibrations, in the DFT code, 2 runs (9 to 10 atoms): 722 to 1,160 s each on 8 vCPUs (AMD EPYC).", "single points in four functionals, with PBE0's charges and bond orders, in the DFT code, 2 runs (9 to 10 atoms): 201 to 231 s each on 8 vCPUs (AMD EPYC).", "PBE0-D3(BJ) relaxations and vibrations, in the DFT code (1 atoms): 5 s on 4 vCPUs (Intel Xeon).", "single points in four functionals, with PBE0's charges and bond orders, in the DFT code (1 atoms): 7 s on 4 vCPUs (Intel Xeon).", "PBE0 single points without and with spin–orbit coupling, in the DFT code (10 atoms): 16 s on 8 vCPUs (AMD EPYC).", "CCSD(T) in a triple-zeta basis, and MP2 in a quadruple-zeta one, in the DFT code (10 atoms): 518 s on 16 vCPUs (AMD EPYC).", "PBE0 single points without and with spin–orbit coupling, in the DFT code, 2 runs (2 to 9 atoms): 3 to 97 s each on 4 vCPUs (AMD EPYC).", "CCSD(T) in a triple-zeta basis, and MP2 in a quadruple-zeta one, in the DFT code, in which at least one calculation stopped for want of memory (9 atoms): 378 s on 16 vCPUs (AMD EPYC).", "CCSD(T) in a triple-zeta basis, and MP2 in a quadruple-zeta one, in the DFT code (9 atoms): 1,303 s on 32 vCPUs (AMD EPYC).", "CCSD(T) in a triple-zeta basis, and MP2 in a quadruple-zeta one, in the DFT code (1 atoms): 4 s on 4 vCPUs (AMD EPYC).", "PBE0-D3(BJ) single points of the two unrelaxed fragments, in the DFT code (9 atoms): 44 s on 4 vCPUs (AMD EPYC)."]}